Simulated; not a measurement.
{"formula": "NbPt6Al", "space_group": "P4/mmm", "property": "electric field gradients and quadrupole couplings", "method": {"name": "r²SCAN", "program": "dft", "known_error": "These runs use's own PAW data, which differ from the ground state's."}, "notes": ["The gradients are for atoms at rest. Vzz is the tensor's principal value of largest size. A coupling is the size of eQVzz/h, for the isotope's tabulated quadrupole moment Q (Stone, IAEA, INDC(NDS)-0833, 2021). A site's number counts its element's sites in the structure's order.", "Spin–orbit coupling is left out, which can move the gradients at and beside Pt. In our tests it moved some heavy elements' by next to nothing, and Bi's in Bi₂Se₃ by over half."], "caution": "Some of these results are doubtful; see the notes after them.", "structure": {"cell": {"a": 3.941, "c": 7.843}, "sites": [["Nb", "1a", 0, 0, 0], ["Pt", "1c", 0.5, 0.5, 0], ["Pt", "1d", 0.5, 0.5, 0.5], ["Pt", "4i", 0, 0.5, 0.2492], ["Al", "1b", 0, 0, 0.5]], "relaxed_in": "r²SCAN", "starting_structure": "a calculated one from the Alexandria database"}, "values": {"sites": {"Nb": {"Vzz_1e21_V_per_m2": 1.5, "asymmetry": 0.0, "isotope": "93Nb", "quadrupole_coupling_size_MHz": 11.6, "highest_NQR_line_MHz": 1.94}, "Pt1": {"Vzz_1e21_V_per_m2": -6.52, "asymmetry": 0.0, "Vzz_axis": "along c"}, "Pt2": {"Vzz_1e21_V_per_m2": -13.3, "asymmetry": 0.0, "Vzz_axis": "along c"}, "Pt3": {"Vzz_1e21_V_per_m2": -11.7, "asymmetry": 0.04, "Vzz_axis": "at right angles to c"}, "Al": {"Vzz_1e21_V_per_m2": 0.11, "asymmetry": 0.0, "isotope": "27Al", "quadrupole_coupling_size_MHz": 0.376, "highest_NQR_line_MHz": 0.113}}}, "ground_state": {"method": "r²SCAN", "program": "dft", "energy_above_hull_meV_per_atom": 8, "magnetic_order": "none"}, "notes_on_the_results": {"notes": ["By Löwdin's projections in the DFT code, Pt1's d orbitals hold 8.93 electrons, and dxy + dx²−y² − (dxz + dyz)/2 − dz² is −0.07, with z along the axis of Vzz; Pt2's d orbitals hold 9.02 electrons, and dxy + dx²−y² − (dxz + dyz)/2 − dz² is +0.02, with z along the axis of Vzz; Pt3's d orbitals hold 8.97 electrons, and dxy + dx²−y² − (dxz + dyz)/2 − dz² is −0.03, with z along the axis of Vzz. These counts move charge from anions to cations, so they compare only between sites with like neighbours, and to about 0.03 electron. A positive imbalance makes Vzz more positive, but uneven p orbitals, which aren't counted, often outweigh it.", "The gradient at Pt1, Pt2 and Pt3 is what is left of large parts that cancel.", "At Nb and Al, a coarser mesh of k-points may change the gradient by up to a quarter, or by 0.04 × 10²¹ V/m² where it is small.", "We haven't compared a gradient at Pt1, Pt2 and Pt3 with measurement, so the known error doesn't cover it."]}, "run_times": {"this_property": ["r²SCAN single point with electric field gradients (8 atoms, 3,150 k-points): 87 s on 4 vCPUs (Intel Xeon).", "r²SCAN single point with electric field gradients on a coarser k-mesh as a check (8 atoms, 1,536 k-points): 2.7 min on 4 vCPUs (Intel Xeon).", "r²SCAN single point (8 atoms, 810 k-points): 24 s on 4 vCPUs (AMD EPYC).", "Together these used 18 vCPU-minutes."]}}